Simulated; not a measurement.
{"formula": "C15H12Br2N2O3", "space_group": "Cc", "property": "point defect", "of": {"defect": "Cl on O's site", "site": ["O", "4a", 0.2174, 0.0884, 0.7067]}, "method": {"name": "DD-RSH-CAM supercell at one k-point, with the atoms held where r²SCAN+rVV10 left them after a search in PBEsol, and corrected for its size", "program": "VASP 6.6.1, with our DFT code for the band gap and the permittivities, and pydefect 0.10.1 for the correction", "known_error": "Seventeen donors' levels were 0.19 eV from measured ones on average, but the six deeper than 0.1 eV were 0.4 off and the worst 1.7."}, "notes": ["Only the nearest neighbours are listed, so longer bonds may be left out.", "In our tests on nine oxides of Zn, Cd or main-group metals, DD-RSH-CAM's gap was always wider than the measured one, by 0.7 eV on average. So this gap may be too wide, and levels may lie nearer one edge or both than is given.", "The remaining notes are on the crystal's structure and ground state.", "In a crystal of molecules, the gap in r²SCAN+rVV10 was typically 35 to 45% narrower than by G₀W₀ in our tests."], "caution": "Some of these results are doubtful; see the notes after them.", "structure": {"cell": {"a": 10.434, "b": 12.882, "c": 10.793, "beta": 94.83}, "sites": [["C", "4a", 0, 0.0243, 0], ["C", "4a", 0.0058, 0.1066, 0.0832], ["C", "4a", 0.0199, 0.2746, 0.2472], ["C", "4a", 0.1499, 0.3526, 0.8026], ["C", "4a", 0.159, 0.2643, 0.7308], ["C", "4a", 0.1933, 0.3483, 0.928], ["C", "4a", 0.2112, 0.1715, 0.7798], ["C", "4a", 0.2455, 0.2587, 0.981], ["C", "4a", 0.2547, 0.1694, 0.9079], ["C", "4a", 0.3034, 0.0744, 0.9658], ["C", "4a", 0.3543, 0.1817, 0.3686], ["C", "4a", 0.3984, 0.3662, 0.3418], ["C", "4a", 0.4019, 0.2815, 0.4232], ["C", "4a", 0.4452, 0.4626, 0.3792], ["C", "4a", 0.4552, 0.297, 0.5466], ["H", "4a", 0.0137, 0.3508, 0.2901], ["H", "4a", 0.0397, 0.0499, 0.531], ["H", "4a", 0.0529, 0.0959, 0.1754], ["H", "4a", 0.1205, 0.2526, 0.2431], ["H", "4a", 0.1064, 0.4226, 0.7625], ["H", "4a", 0.2531, 0.0299, 0.7626], ["H", "4a", 0.2774, 0.2542, 0.079], ["H", "4a", 0.3309, 0.0746, 0.0657], ["H", "4a", 0.3582, 0.3538, 0.2472], ["H", "4a", 0.3728, 0.1059, 0.5396], ["H", "4a", 0.4383, 0.4732, 0.8143], ["H", "4a", 0.4701, 0.2827, 0.8007], ["O", "4a", 0.2174, 0.0884, 0.7067], ["O", "4a", 0.3208, 0.1724, 0.2569], ["O", "4a", 0.4569, 0.2148, 0.6253], ["N", "4a", 0.3088, 0.0072, 0.397], ["N", "4a", 0.349, 0.0981, 0.4467], ["Br", "4a", 0.0904, 0.2657, 0.5631], ["Br", "4a", 0.1716, 0.4679, 0.027]], "relaxed_in": "r²SCAN+rVV10", "starting_structure": "a measured one from the Crystallography Open Database"}, "values": {"host_band_gap_eV": 4.54, "stable_charges": [1, 0, -1], "transition_levels": [{"charges": "+1/0", "above_valence_band_eV": 2.5, "below_conduction_band_eV": 2.04}, {"charges": "0/-1", "above_valence_band_eV": 4.34, "below_conduction_band_eV": 0.2}]}, "ground_state": {"method": "r²SCAN+rVV10", "program": "our DFT code", "energy_above_hull_meV_per_atom": 325, "magnetic_order": "none"}, "notes_on_the_results": {"notes": ["Charges from +1 to −1 were calculated, in a supercell of 136 atoms whose images lie 10.4 Å apart. There, at one mean-value k-point, away from Γ, VASP relaxed twelve defect structures with PBEsol, and then, with r²SCAN+rVV10, the best at each charge that the defect held. A relaxation stops, often at its first step in the second functional, once it is predicted to gain under 4 meV more in the first or 8 meV in the second, and that gain is counted. One that runs out of steps may have up to 50 meV left. The size correction (after Kumagai and Oba) uses a static permittivity of 3.3 to 4.9 by axis. Of three sites it is on the one that is lowest at a charge of +1, by 0.36 and 1.61 eV in PBEsol. Its other charges were started only there, and on another site its levels may differ.", "VASP then ran DD-RSH-CAM on three of the defect's structures and on the perfect cell, with the atoms held. Those are the states that were stable in r²SCAN or might become so, and the hybrid hasn't tested any other charge. The valence-band top is the perfect cell's highest level, moved by r²SCAN's step from its k-point to the true top, and the gap of 4.5 eV is DD-RSH-CAM's by our DFT code. DD-RSH-CAM's share of exact exchange falls from 100% at short range to 30% at long range, which is the inverse of the crystal's electronic permittivity, and is half way between at 0.4 Å.", "As the Fermi level rises through the gap, the defect's charge goes from +1 to 0, then −1. (+1/0) lies 2.50 eV above the valence-band top and 2.04 eV below the conduction-band bottom. (0/−1) lies 4.34 eV above the valence-band top and 0.20 eV below the conduction-band bottom.", "Counting from the valence-band top, the study from r²SCAN+rVV10's energies, in HSE06's gap of 3.2 eV, has (+1/0) at 1.71 eV; (0/−1) at 3.15 eV. That puts (+1/0) 1.48 eV and (0/−1) 0.04 eV below HSE06's conduction-band bottom.", "At a charge of +1, it has 1 C at 1.71 Å and 1 H at 2.08 Å, where O had 1 H at 1.02 Å and 1 C at 1.33 Å, and lies 0.3 Å off the site, and one H atom has moved 1.0 Å away from the defect's site. At a charge of 0, with one unpaired electron and 73% of the atoms' spin on five C and one N, it has 1 C at 1.72 Å, where O had 1 H at 1.02 Å and 1 C at 1.33 Å (of which 1 H is now 2.14 Å away), and lies 0.4 Å off the site, and one H atom has moved 0.9 Å away from the defect's site. At a charge of −1, it has 1 C at 1.73 Å, where O had 1 H at 1.02 Å and 1 C at 1.33 Å (of which 1 H is now 2.17 Å away), and lies 0.4 Å off the site, and one H atom has moved 1.0 Å away from the defect's site.", "At a charge of −1, DD-RSH-CAM leaves a force of 1.9 eV/Å, net of any in the perfect cell, on an atom, so that state might gain up to some tenths of an eV by relaxing.", "The remaining notes are on the crystal's structure and ground state.", "Its volume ends 6% smaller than in the measured structure from which it began. The calculation leaves out thermal and zero-point expansion."]}, "run_times": {"this_property": ["Our DFT code, r²SCAN DFPT permittivity and Born charges with their ground state (68 atoms, 30 k-points, further k-points of its own for the field's response): 1.9 min on 16 vCPUs (Intel Xeon).", "Our DFT code, RPA@r²SCAN dielectric matrix at one q-point with its ground state (68 atoms, 1 k-point, 3,015 empty bands, 100 eV screening cutoff): 2.8 min on 16 vCPUs (Intel Xeon).", "Our DFT code, DD-RSH-CAM single point (68 atoms, 18 k-points): 4.9 min on 32 vCPUs (Intel Xeon).", "Our DFT code, DD-RSH-CAM's screened stand-in single point with band energies (68 atoms, 18 k-points, bands at 1 k-point): 4.9 min on 32 vCPUs (Intel Xeon).", "Our DFT code, r²SCAN single point, 2 runs (68 atoms): 25 s (18 k-points) and 53 s (63 k-points) on 16 vCPUs (Intel Xeon).", "Our DFT code, r²SCAN single point with band energies, 3 runs (68 atoms): from 22 s (18 k-points, bands at 12 k-points) to 48 s (18 k-points, bands at 52 k-points) on 16 vCPUs (Intel Xeon), summing to 98 s.", "Our DFT code, HSE06 single point with band energies (68 atoms, 18 k-points, bands at 1 k-point): 4.3 min on 32 vCPUs (Intel Xeon).", "Our DFT code, r²SCAN DFPT Γ-point phonons, permittivity and Born charges with their ground state (68 atoms, 30 k-points, further k-points of its own for the field's response): 17 min on 16 vCPUs (Intel Xeon).", "pydefect, finite-size charge corrections, 13 runs: 2 to 3 s each on 4 vCPUs, summing to 35 s.", "Its runs, timed or not, include those on the perfect crystal, and the semilocal search for the defect's structures."]}}